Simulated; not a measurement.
{"property": "core-level binding energies and their shifts (XPS)", "surface": "bare TiN(100)", "species": "N2 (nitrogen), adsorbed whole. 1 of its N is bonded to 1 Ti of the surface.", "structure_from": "r²SCAN+rVV10 in our DFT code relaxed it, after a search with a learned potential. It's the lowest structure found in which the adsorbate stays whole, and its reactions, which may lead lower, weren't searched for. In that functional it lies at -0.54 eV from the clean slab and the free adsorbate.", "series": ["Core levels after adsorption of light diatomic gases on bare TiN(100), changing the molecule", "Core levels after adsorption of N2 on the metals, nitrides and oxides that meet in selective deposition, changing the surface"], "slab": "The slab was cut from the bulk crystal, with 4 atomic layers. The lowest 2 are held at the bulk's places. Here its cell has 52 Ti and 54 N in all, on 1.16 nm², which makes 0.86 of the added species per nm².", "definition": "A binding energy is the energy that takes one electron out of that atom's core shell, with the other electrons relaxed and the nuclei held, as in the main line of an X-ray photoelectron spectrum (XPS). It counts from the Fermi level. For a shift from a gas, the clean face's work function is added. A shift is this line less the other, so that a positive one is a higher binding energy. Its initial-state part is the change in the depth of the shell's Kohn–Sham level without a hole, and its final-state part is the rest, which is negative where the hole is better screened. Satellites, multiplets and vibrations are left out.", "method": "Plane-wave PAW DFT in VASP 6.6.1, in r²SCAN, RPBE and PBEsol, all on that one structure, with a cutoff of 450 eV, real-space projectors, Gaussian smearing of 0.15 eV, a Γ-centred 3×3 mesh, and the Coulomb kernel cut off across the vacuum. The PAW files are Ti_sv and N_GW. Each energy is the difference of two self-consistent total energies, with and without the hole (ΔSCF). The hole is spherical and has no spin, and the rest of the core is frozen. The runs have no spin. The electron goes to the Fermi level. Our own classical correction, for a charge and its mirror image with the calculated dipole, takes out the repulsion of the hole's periodic images. Charges are Bader's, from critic2, and count the hole's own. They're only a rough guide to a shift, since a hole makes its atom's basin swell, and the border between two atoms of one element moves easily. So a species' gain of Bader electrons overstates what the hole draws from the slab, most of all where its atom is bonded to the surface. A bond here is a distance within about 0.4 Å of the sum of two covalent radii.", "scale": "The calculation gives only differences, so each functional is made to match one measured line of each element, which no shift depends on: N 1s at 405.52 eV in NH3 gas (as given by Jana and Herbert, 2023); Ti 2p3/2 at 453.8 eV from the Fermi level in titanium (as given by the X-Ray Data Booklet).", "known_errors": "Our lab check was on faces of metals, clean and with atoms or small molecules. r²SCAN missed 19 measured shifts of the substrate's own top atoms by 0.07 eV on average, or 20% of their mean size (RPBE by 0.06 eV and PBEsol by 0.06 eV), and by 0.1 at most, and had the right sign in 15 of the 15 of 0.2 eV or more. It missed 34 binding energies by 0.20 eV on average, or 0.05% (RPBE by 0.26 eV and PBEsol by 0.27 eV), and by 0.7 at most. In a change of those from one species or surface to another it missed by 0.29 eV, or 23% of the changes' mean size. That met our own marks. It had no case like this one, with such a species on this sort of substrate, so these values' errors may be larger. The scale of Ti is set in a metallic crystal, and carries over to other materials less well. On such scales r²SCAN's binding energies of gases were off from measurements by -0.1 to +0.1 eV for Sn, -1.2 to -0.3 eV for Ti, -1.1 to -0.3 eV for Cr, +0.3 to +0.4 eV for Fe and +0.2 to +0.9 eV for Co (at most 0.3%), and no other element was tested. A distance between such a line and another element's has that error too, and shifts between like compounds should be surer. On the molecules by which we chose the PAW files, r²SCAN's shifts differed on average from those of all-electron PySCF, whose whole core relaxes, by 0.04 eV for N (1%; 8 molecules; 0.02 eV in the final-state part alone) and 0.09 eV for Ti (3%; 3 molecules; 0.10 eV in the final-state part alone). In tests on Al, Cu or Ru, a line moved by 0.02 eV on average and 0.07 at most with the holes twice as far apart, at the same coverage (6 holes, in PBEsol); by 0.01 eV on average and 0.02 at most with a finer k-mesh (6 holes, in PBEsol); by 0.04 eV on average and 0.14 at most with a cutoff of 600 eV and exact projectors (6 holes, in r²SCAN). At the top of a tall species the holes' distance moved one by 0.11 eV. No thicker slab of a metal was tested. No shift of a surface species from a free molecule was checked against measurements, and such a one also has the error of the face's vacuum level. The lines are for this coverage, and include the field of the species in the other cells. In three PBEsol tests outside metals, a quarter of the coverage moved a line by 0.14 to 0.37 eV, or 14 to 27% of the species' change to the vacuum level. A line also depends on its structure: bonds 0.02 Å shorter moved one molecule's Hf 4f by 0.22 eV.", "substrate": {"about": "Its own lines are of a hole in a supercell of 128 atoms of the bulk crystal, at the slab's calculated lattice. The scales' crystals have lattices of their own, so even a pure metal's line can differ a little from the one that sets its scale.", "binding_energy_eV": {"Ti 2p3/2": {"r²SCAN": 454.73, "RPBE": 454.75, "PBEsol": 454.76}, "N 1s": {"r²SCAN": 397.22, "RPBE": 397.22, "PBEsol": 397.43}}, "clean_face's_work_function_eV": {"r²SCAN": 2.71, "RPBE": 2.63, "PBEsol": 2.91}, "work_function_with_the_species_in_r²SCAN_eV": 2.94}, "lines": [{"line": "N 1s", "atom": "N1", "which_is": "N in N2, bonded to N, and to Ti of the surface", "atoms_like_it_with_itself": 1, "bond_lengths_ang": {"N": [1.11], "surface Ti": [2.17]}, "height_over_the_clean_face's_outermost_heavy_atom_ang": 2.1, "binding_energy_eV": {"r²SCAN": 400.23, "RPBE": 399.98, "PBEsol": 400.2}, "shifts": [{"from": "the substrate's own line", "eV": {"r²SCAN": 3.01, "RPBE": 2.76, "PBEsol": 2.76}, "initial-state_part_in_r²SCAN_eV": 3.26, "final-state_part_in_r²SCAN_eV": -0.25}, {"from": "free N2's N bonded to N", "eV": {"r²SCAN": -6.94, "RPBE": -7.07, "PBEsol": -6.78}, "initial-state_part_in_r²SCAN_eV": -0.34, "final-state_part_in_r²SCAN_eV": -6.6}], "in_r²SCAN": {"bader_charge_without_and_with_the_hole_e": [-0.39, -0.85], "species'_gain_of_bader_electrons_with_the_hole": 1.09, "correction_for_the_hole's_images_already_included_eV": 0.0}}, {"line": "N 1s", "atom": "N2", "which_is": "N in N2, bonded to N", "atoms_like_it_with_itself": 1, "bond_lengths_ang": {"N": [1.11]}, "height_over_the_clean_face's_outermost_heavy_atom_ang": 3.2, "binding_energy_eV": {"r²SCAN": 399.58, "RPBE": 399.4, "PBEsol": 399.53}, "shifts": [{"from": "the substrate's own line", "eV": {"r²SCAN": 2.36, "RPBE": 2.18, "PBEsol": 2.1}, "initial-state_part_in_r²SCAN_eV": 2.96, "final-state_part_in_r²SCAN_eV": -0.6}, {"from": "free N2's N bonded to N", "eV": {"r²SCAN": -7.59, "RPBE": -7.65, "PBEsol": -7.44}, "initial-state_part_in_r²SCAN_eV": -0.64, "final-state_part_in_r²SCAN_eV": -6.95}], "in_r²SCAN": {"bader_charge_without_and_with_the_hole_e": [0.16, -0.7], "species'_gain_of_bader_electrons_with_the_hole": 1.14, "correction_for_the_hole's_images_already_included_eV": 0.0}}, {"line": "Ti 2p3/2", "atom": "Ti3", "which_is": "surface Ti bonded to 5 N, and to N of the species", "atoms_like_it_with_itself": 1, "bond_lengths_ang": {"N": [2.1, 2.13, 2.13, 2.14, 2.14], "species N": [2.17]}, "height_over_the_clean_face's_outermost_heavy_atom_ang": -0.1, "binding_energy_eV": {"r²SCAN": 454.67, "RPBE": 454.69, "PBEsol": 454.7}, "shifts": [{"from": "the substrate's own line", "eV": {"r²SCAN": -0.06, "RPBE": -0.06, "PBEsol": -0.05}, "initial-state_part_in_r²SCAN_eV": -0.02, "final-state_part_in_r²SCAN_eV": -0.04}], "in_r²SCAN": {"bader_charge_without_and_with_the_hole_e": [1.82, 1.45], "correction_for_the_hole's_images_already_included_eV": 0.0}}], "agreement_of_the_functionals": {"shifts_whose_sign_they_agree_on": 4, "shifts_whose_sign_they_disagree_on": 0, "other_shifts_within_0.1_eV_of_zero_in_one_or_more": 1, "their_mean_span": "0.20 eV, or 5% of the shifts' mean size"}, "clean_face's_top_atoms'_binding_energies_in_r²SCAN_eV": ["N bonded to 5 Ti, 0.0 Å deep: 396.83", "Ti bonded to 5 N, 0.2 Å deep: 454.80", "N bonded to 6 Ti, 2.2 Å deep: 397.44", "Ti bonded to 6 N, 2.2 Å deep: 454.55"], "structure": {"about": "In Å, with z along the outward normal. The atoms with lines are numbered, and the rest of the species and the slab's nearest atoms follow.", "cell_ang": [[10.77, 0.0, 0.0], [0.0, 10.77, 0.0], [0.0, 0.0, 20.0]], "atoms": ["N1 0.00 0.00 0.00", "N2 0.01 0.01 1.11", "Ti3 -0.01 -0.01 -2.17", "N -0.01 -0.01 -4.27", "N -2.10 -0.43 -2.12", "N 0.41 -2.10 -2.12", "N -0.42 2.08 -2.12", "N 2.09 0.41 -2.12", "Ti 0.40 -2.06 -4.25", "Ti 2.04 0.40 -4.25", "Ti -0.42 2.04 -4.25", "Ti -2.05 -0.42 -4.25", "Ti 2.49 -1.67 -2.26", "Ti 1.66 2.48 -2.26", "Ti -2.50 1.65 -2.26", "Ti -1.67 -2.50 -2.26"]}, "run_times": ["the ground state of a slab in VASP, in PBEsol and then RPBE and then r²SCAN (106 atoms): 3,306 s on 16 vCPUs (AMD EPYC).", "a core hole of a slab in VASP, in PBEsol and then RPBE and then r²SCAN, 3 runs (106 atoms): 2,718 to 4,112 s each on 16 vCPUs (AMD EPYC, Intel Xeon)."]}